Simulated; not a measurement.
{"material": "amorphous SiO₂/largely crystalline HfO₂ with an oxide layer of 75% Tl and 25% La", "family": "dipole layers between amorphous silica and largely crystalline hafnia", "design": {"dopant": "Tl", "codopant": "La", "share": 25}, "added_cations_1e14_per_cm2": {"La": 1.81, "Tl": 5.44}, "method": "Learned potentials made this structure. NEP89 quenched the two films, and PET-MAD relaxed them, and then, with every mass set to 25 u, melted the middle of the stack at 5000 K, held it at 3200 K for 4.5 ps, cooled it to 1400 K in 9 ps and then to 100 K, and relaxed it. r²SCAN at 500 eV (PAW, Γ point, dipole correction) then relaxed it for up to 12 steps, towards 0.12 eV/Å. Atoms tagged 0 stayed where the potentials put them, and those tagged 2 moved as one body. The undoped stacks' and crystalline oxides' values were calculated beforehand in the DFT code, with the same PAW files. A threshold shift is the vacuum step of a blank, which is the same stack with a layer of HfO₂, less this stack's.", "check_against_measurements": "This method missed its check: for six elements, differences between mean shifts were 0.32 V off, where 0.25 was allowed and predicting no change gives 0.44. That supports a large change's direction, and not its size. The other quantities are unchecked. No measured shift was compared for Tl.", "limits": "There is no silicon channel, gate metal or fixed charge, and the layer was put at the interface by hand. The potentials have no explicit long-range electrostatics. PET-MAD's energies favour large dipoles more than r²SCAN's do, so it probably exaggerates differences between layers. The slab's free faces can set its gap. The melt's height is fixed by an assumed volume for each oxide, which the added thickness mostly repeats.", "note": "This is one small glass. Its step scatters from glass to glass by 0.6 to 1.2 V, depending on the layer, so only the mean of many is a prediction. A state's shares are as the DFT code divides it among the atoms, and another division would give other shares.", "zero_of_the_shifts": "The blank only adds HfO₂ to HfO₂, which should shift nothing, yet its vacuum step lies 0.26 ± 0.05 V from that of the stack with no layer, for an unknown cause. So the zero of these shifts is unsure by about that much, and those from the blank were mostly more negative than the measured ones.", "threshold_shift_of_all_cells_V": {"mean": -1.09, "standard_error": 0.087, "cells": 125, "mean_from_the_stack_with_no_layer": -0.82}, "r2SCAN": {"vacuum_step_hafnia_less_silica_eV": -0.914, "slab_gap_eV": 3.775, "highest_filled_state_shares": {"O": 0.68, "Si": 0.0, "Hf": 0.04, "Tl": 0.27, "La": 0.01}, "lowest_empty_state_shares": {"O": 0.3, "Si": 0.01, "Hf": 0.03, "Tl": 0.58, "La": 0.09}, "threshold_shift_V": -0.425, "largest_force_left_eV_per_angstrom": 0.106, "dopants": {"La": {"effective_coordination_number": 5.31, "oxygen_bond_angstrom": 2.397, "share_of_its_oxygens_on_Si": 0.4, "share_of_its_oxygens_on_Hf": 0.6}, "Tl": {"effective_coordination_number": 3.59, "oxygen_bond_angstrom": 2.648, "share_of_its_oxygens_on_Si": 0.5, "share_of_its_oxygens_on_Hf": 0.55}}, "Si_O_Si_bridges": 45, "oxygens_on_one_Si": 6, "O_O_bonds": 0}, "structure_from_the_learned_potentials": {"cell_angstrom": [10.5, 10.5, 30.0], "elements": "O Si O O O O Si O O O Si O O O Si O O Si O Si O Si O O O Si O Si Si O Si Si O O O O Si O O O O O Si O O O O O Si Si Si Si O O O O O O O O Si O O Si Si Si O O Si O Si O Hf O O O Hf Hf Hf O O O Hf Hf O O O Hf Hf O O Hf O O O O Hf O O Hf Hf Hf O O O O O O Hf O Hf O O O O O Hf O Hf Hf O Hf O Hf O O O O O O Hf O Hf O O O O O Hf Hf O O O O Tl Tl Tl Tl O O O Tl La O La O O Tl", "tags": "10101111011001011011101010001011110111000010000100101010010000010110110022222221112212211212111112211222112221112121212121212121221122121211121111111111111111", "positions_angstrom": [[8.147, 2.228, 13.255], [9.276, 6.598, 9.119], [2.13, 7.906, 13.582], [2.996, 5.014, 5.402], [10.161, 1.28, 9.806], [8.187, 7.553, 12.872], [2.383, 3.281, 12.366], [10.402, 8.971, 12.488], [1.563, 6.036, 7.133], [8.724, 6.254, 10.578], [1.447, 9.195, 12.902], [9.256, 2.443, 7.687], [2.486, 1.594, 9.127], [8.517, 10.062, 13.822], [8.118, 1.306, 7.576], [10.398, 6.179, 12.644], [4.812, 5.614, 12.841], [5.619, 5.34, 8.673], [4.051, 0.868, 11.478], [3.545, 9.933, 10.834], [8.141, 4.872, 12.737], [3.418, 9.474, 7.656], [4.018, 0.057, 14.135], [8.483, 7.932, 8.601], [6.265, 0.493, 13.085], [4.455, 5.193, 6.105], [5.246, 6.572, 5.743], [1.819, 4.564, 6.47], [7.842, 0.662, 12.886], [4.248, 5.209, 7.763], [4.802, 0.07, 12.713], [1.053, 2.203, 9.794], [2.55, 1.485, 15.952], [1.332, 2.558, 11.343], [0.328, 7.123, 9.066], [6.107, 3.411, 12.024], [9.243, 8.626, 13.571], [3.606, 3.759, 11.399], [0.644, 3.569, 8.974], [4.739, 2.2, 7.819], [10.146, 8.079, 6.692], [4.772, 8.794, 7.08], [8.891, 6.217, 12.187], [6.522, 4.073, 8.154], [7.016, 1.912, 6.542], [3.622, 9.763, 9.259], [6.17, 6.789, 8.201], [8.208, 0.419, 11.329], [5.922, 2.996, 7.063], [5.887, 7.631, 6.828], [8.549, 1.498, 10.177], [8.675, 8.676, 7.175], [4.643, 9.134, 11.858], [8.685, 10.321, 7.224], [2.092, 9.556, 11.428], [0.257, 4.085, 6.367], [2.465, 3.141, 6.991], [1.833, 4.513, 13.207], [2.119, 8.528, 7.509], [7.323, 1.287, 8.99], [10.026, 3.853, 7.82], [3.101, 0.407, 6.923], [5.366, 3.873, 5.803], [4.994, 4.567, 11.675], [0.922, 7.451, 7.572], [7.707, 3.419, 12.203], [8.404, 3.008, 10.784], [9.201, 5.213, 8.22], [2.662, 0.945, 14.453], [5.393, 5.286, 10.251], [3.167, 1.871, 7.671], [7.318, 8.254, 6.338], [9.718, 2.414, 23.068], [8.363, 9.418, 24.529], [3.113, 5.914, 24.538], [8.363, 5.913, 24.53], [9.731, 5.913, 23.061], [7.062, 4.161, 24.168], [9.731, 9.415, 23.06], [9.438, 5.811, 20.961], [1.774, 1.831, 20.007], [7.127, 9.108, 20.327], [1.816, 7.663, 24.168], [7.068, 7.664, 24.16], [1.876, 5.421, 19.988], [8.305, 0.678, 22.578], [5.913, 2.416, 24.596], [0.238, 0.476, 19.999], [5.384, 7.798, 20.075], [3.055, 4.156, 22.587], [0.859, 0.373, 18.027], [1.808, 0.666, 24.176], [0.334, 7.505, 19.511], [4.515, 9.434, 20.985], [6.991, 6.512, 20.358], [8.28, 9.861, 16.522], [7.266, 9.511, 18.126], [0.661, 2.414, 24.598], [5.584, 4.161, 22.784], [5.472, 2.469, 18.772], [0.212, 5.318, 18.671], [4.479, 5.914, 23.066], [0.335, 4.161, 22.785], [5.923, 5.919, 24.588], [8.924, 0.246, 18.966], [7.059, 2.609, 20.31], [3.067, 7.666, 22.584], [5.583, 0.668, 22.784], [4.466, 2.415, 23.075], [9.578, 1.932, 20.89], [3.34, 0.547, 20.448], [4.276, 6.151, 20.99], [5.924, 9.412, 24.59], [6.374, 0.639, 18.939], [5.594, 7.666, 22.772], [0.816, 3.604, 17.86], [7.062, 0.667, 24.167], [6.191, 2.918, 17.04], [4.478, 9.416, 23.068], [8.79, 7.698, 20.377], [3.104, 2.417, 24.556], [2.091, 7.53, 20.501], [8.306, 4.155, 22.579], [7.651, 4.58, 20.434], [0.672, 5.917, 24.592], [3.431, 7.776, 19.178], [3.112, 9.417, 24.54], [1.803, 9.66, 20.526], [0.335, 0.668, 22.785], [3.054, 0.678, 22.589], [3.622, 4.339, 20.3], [3.823, 0.919, 18.539], [1.81, 4.161, 24.174], [8.355, 2.416, 24.547], [0.437, 6.338, 16.996], [0.345, 7.665, 22.775], [3.546, 3.474, 18.45], [8.318, 7.666, 22.574], [7.802, 0.774, 20.537], [2.068, 2.049, 17.889], [9.629, 9.488, 21.028], [0.671, 9.411, 24.591], [4.286, 2.399, 20.91], [8.72, 4.702, 18.753], [8.593, 1.989, 16.569], [2.178, 6.376, 11.228], [4.493, 3.82, 15.566], [7.083, 5.669, 17.165], [9.905, 7.995, 14.89], [1.458, 10.469, 13.958], [5.624, 4.434, 19.575], [3.602, 8.995, 17.076], [1.021, 6.124, 14.615], [8.534, 7.895, 18.381], [10.272, 8.787, 17.102], [5.73, 8.209, 18.116], [2.858, 2.216, 13.488], [5.475, 7.484, 13.94]]}, "structure_after_r2SCAN": {"cell_angstrom": [10.5, 10.5, 30.0], "elements": "O Si O O O O Si O O O Si O O O Si O O Si O Si O Si O O O Si O Si Si O Si Si O O O O Si O O O O O Si O O O O O Si Si Si Si O O O O O O O O Si O O Si Si Si O O Si O Si O Hf O O O Hf Hf Hf O O O Hf Hf O O O Hf Hf O O Hf O O O O Hf O O Hf Hf Hf O O O O O O Hf O Hf O O O O O Hf O Hf Hf O Hf O Hf O O O O O O Hf O Hf O O O O O Hf Hf O O O O Tl Tl Tl Tl O O O Tl La O La O O Tl", "tags": "10101111011001011011101010001011110111000010000100101010010000010110110022222221112212211212111112211222112221112121212121212121221122121211121111111111111111", "positions_angstrom": [[8.099, 2.206, 13.241], [9.276, 6.598, 9.119], [2.113, 7.856, 13.441], [2.996, 5.014, 5.402], [10.159, 1.257, 9.783], [8.158, 7.534, 12.864], [2.389, 3.233, 12.336], [10.365, 8.876, 12.353], [1.563, 6.036, 7.133], [8.699, 6.258, 10.566], [1.407, 9.136, 12.772], [9.256, 2.443, 7.687], [2.486, 1.594, 9.127], [8.617, 10.076, 13.79], [8.118, 1.306, 7.576], [10.34, 6.087, 12.644], [4.8, 5.527, 12.821], [5.619, 5.34, 8.673], [4.077, 0.822, 11.496], [3.556, 9.902, 10.833], [8.041, 4.86, 12.691], [3.418, 9.474, 7.656], [3.971, 0.002, 14.124], [8.483, 7.932, 8.601], [6.281, 0.364, 13.134], [4.455, 5.193, 6.105], [5.246, 6.572, 5.743], [1.819, 4.564, 6.47], [7.839, 0.631, 12.879], [4.248, 5.209, 7.763], [4.804, -0.002, 12.732], [1.045, 2.188, 9.787], [2.331, 1.316, 15.877], [1.312, 2.514, 11.34], [0.328, 7.123, 9.066], [6.087, 3.329, 11.934], [9.25, 8.601, 13.5], [3.599, 3.686, 11.343], [0.644, 3.569, 8.974], [4.739, 2.2, 7.819], [10.146, 8.079, 6.692], [4.772, 8.794, 7.08], [8.841, 6.187, 12.178], [6.522, 4.073, 8.154], [7.016, 1.912, 6.542], [3.622, 9.763, 9.259], [6.17, 6.789, 8.201], [8.181, 0.406, 11.316], [5.922, 2.996, 7.063], [5.887, 7.631, 6.828], [8.555, 1.482, 10.174], [8.675, 8.676, 7.175], [4.624, 9.078, 11.852], [8.685, 10.321, 7.224], [2.072, 9.53, 11.323], [0.257, 4.085, 6.367], [2.465, 3.141, 6.991], [1.849, 4.497, 13.132], [2.119, 8.528, 7.509], [7.323, 1.287, 8.99], [10.026, 3.853, 7.82], [3.101, 0.407, 6.923], [5.366, 3.873, 5.803], [4.979, 4.498, 11.642], [0.922, 7.451, 7.572], [7.674, 3.385, 12.17], [8.431, 2.991, 10.777], [9.201, 5.213, 8.22], [2.586, 0.866, 14.365], [5.378, 5.274, 10.242], [3.167, 1.871, 7.671], [7.318, 8.254, 6.338], [9.272, 1.945, 22.938], [7.917, 8.948, 24.398], [2.666, 5.444, 24.408], [7.916, 5.444, 24.399], [9.284, 5.443, 22.931], [6.615, 3.692, 24.037], [9.284, 8.946, 22.929], [9.007, 5.338, 20.834], [1.351, 1.365, 19.896], [6.684, 8.636, 20.183], [1.37, 7.194, 24.038], [6.622, 7.195, 24.029], [1.461, 4.973, 19.842], [7.858, 0.208, 22.448], [5.467, 1.947, 24.466], [-0.173, 0.01, 19.876], [4.951, 7.324, 19.94], [2.608, 3.687, 22.457], [0.48, -0.063, 17.89], [1.362, 0.196, 24.045], [-0.101, 7.05, 19.409], [4.077, 8.959, 20.851], [6.559, 6.038, 20.217], [7.804, 9.299, 16.334], [6.819, 9.017, 17.955], [0.214, 1.945, 24.467], [5.137, 3.692, 22.653], [5.064, 1.992, 18.661], [-0.197, 4.894, 18.534], [4.032, 5.445, 22.935], [-0.112, 3.692, 22.655], [5.476, 5.45, 24.458], [8.531, -0.282, 18.793], [6.669, 2.12, 20.15], [2.621, 7.197, 22.453], [5.136, 0.199, 22.653], [4.02, 1.946, 22.944], [9.154, 1.436, 20.748], [2.911, 0.08, 20.336], [3.822, 5.708, 20.854], [5.478, 8.943, 24.459], [5.984, 0.171, 18.767], [5.147, 7.196, 22.641], [0.402, 3.168, 17.76], [6.615, 0.198, 24.036], [5.727, 2.506, 16.929], [4.032, 8.946, 22.937], [8.351, 7.224, 20.259], [2.658, 1.948, 24.426], [1.675, 7.064, 20.387], [7.859, 3.686, 22.449], [7.222, 4.101, 20.289], [0.225, 5.448, 24.462], [2.976, 7.341, 19.031], [2.666, 8.948, 24.409], [1.367, 9.195, 20.411], [-0.112, 0.199, 22.654], [2.607, 0.208, 22.458], [3.204, 3.872, 20.187], [3.409, 0.439, 18.426], [1.364, 3.692, 24.044], [7.909, 1.947, 24.417], [0.06, 5.934, 16.868], [-0.101, 7.195, 22.644], [3.135, 3.017, 18.349], [7.872, 7.197, 22.444], [7.395, 0.264, 20.382], [1.65, 1.629, 17.784], [9.167, 9.038, 20.895], [0.224, 8.942, 24.46], [3.866, 1.918, 20.79], [8.311, 4.251, 18.619], [8.143, 1.523, 16.532], [2.217, 6.338, 11.192], [4.01, 3.768, 15.877], [6.855, 5.366, 16.982], [9.968, 7.97, 14.791], [1.4, 10.44, 13.767], [5.194, 3.95, 19.496], [3.186, 8.667, 17.001], [1.032, 6.057, 14.569], [8.081, 7.396, 18.257], [9.864, 8.386, 17.088], [5.293, 7.711, 17.979], [2.844, 2.195, 13.491], [5.4, 7.39, 13.953]]}, "run_times": ["melt and quench of 2 cells with the learned potential PET-MAD, 64 runs (158 atoms): 2,806 to 4,915 s each on 4 vCPUs (AMD EPYC, Intel Xeon).", "r²SCAN relaxation, 125 runs (158 atoms): 82 to 870 s each on 16 vCPUs (AMD EPYC, Intel Xeon).", "HSE06 single point, 4 runs (158 atoms): 416 to 994 s each on 16 vCPUs (AMD EPYC, Intel Xeon)."]}